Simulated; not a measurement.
{"formula": "CeRhZn", "space_group": "Pnma", "property": "orbital make-up of the electronic states", "method": {"name": "r²SCAN, with Löwdin's projections of the states", "program": "our DFT code", "known_error": "In our tests on 61 crystals, our DFT code and VASP agreed within 0.05 eV on a centre and 1 point on a share nine times in ten, but another choice of orbitals often changes a share by 10 to 60% of itself, and typically moves a centre by 0.1 eV, or by 0.3 for an early metal's d and 0.7 for a metal's p."}, "notes": ["Our DFT code projects the states on free atoms' orbitals, made orthogonal by Löwdin's method, and our own script averages over energy, so counts and shares are approximate.", "A shell's centre is the mean energy of the middle 80% of its filled states, over all its element's atoms, and its marks are the means around their 10% and 90% points. Its count includes its share of the bonds, so a formally empty shell has one too.", "In our tests against measurement (in arXiv:1505.05245 and arXiv:2007.11150), r²SCAN put the d states of Zn and Cd 1.6 to 3.2 eV too high.", "Energies are from the Fermi level, and states are counted down to −12 eV, or −17 for Ce 5d and Zn 3d. A shell may have gaps between its marks, so its centre is a mean and needn't be a level. Weight in a distant band can pull a mark far out, and the centre too.", "Densities of states are of both spins, and are converged to about 5%, except beside narrow peaks and in dips. Those at the Fermi level are averaged over about 0.1 eV, so beside a steep edge they take in its tail.", "The rest of the states lies in shells that aren't named, such as most elements' outer s, or in no orbital, as between the atoms. Most metals' empty p shells aren't projected on, so their neighbours' counts and shares take in part of that weight.", "The d shell of Ce is wide enough to take in part of the neighbours' states, so its weight in the filled states and at the Fermi level can be too high.", "These states are calculated without spin–orbit coupling, which would split Ce 4f.", "The remaining notes are on the crystal's structure and ground state.", "r²SCAN leaves the 4f electron of trivalent Ce at the Fermi level, which can make an insulator a metal. A partly filled 4f shell has several states in r²SCAN, and a calculation can end in one that is up to 0.1 eV per atom above the lowest.", "r²SCAN can give a metal moments that are too large, or that the real one lacks, and can choose the wrong order."], "caution": "The crystal's structure or ground state is in some doubt; see the notes after the results.", "structure": {"cell": {"a": 7.513, "b": 3.851, "c": 16.113}, "sites": [["Ce", "4c", 0.0633, 0.25, 0.2151], ["Ce", "4c", 0.1788, 0.25, 0.441], ["Rh", "4c", 0.2464, 0.25, 0.8203], ["Rh", "4c", 0.2528, 0.25, 0.0609], ["Zn", "4c", 0.1088, 0.25, 0.651], ["Zn", "4c", 0.4959, 0.25, 0.5583]], "relaxed_in": "r²SCAN", "starting_structure": "a calculated one from the Materials Project"}, "values": {"filled_shells": {"Ce 5d": {"electrons_per_atom": 2.6, "centre_eV": -2.48, "lower_mark_eV": -5.1, "upper_mark_eV": -0.4}, "Ce 4f": {"electrons_per_atom": 1.1, "centre_eV": -0.81, "lower_mark_eV": -2.7, "upper_mark_eV": -0.1}, "Rh 4d": {"electrons_per_atom": 8.4, "centre_eV": -2.64, "lower_mark_eV": -3.8, "upper_mark_eV": -1.7}, "Zn 3d": {"electrons_per_atom": 9.9, "centre_eV": -7.21, "lower_mark_eV": -7.5, "upper_mark_eV": -7.0}}, "states_at_the_fermi_level_per_eV_per_atom": 0.91, "mean_states_per_eV_per_atom_in_ranges_from_the_fermi_level": {"−1.5 to 0 eV": 0.6, "−0.3 to 0 eV": 0.94, "0 to 0.3 eV": 1.16, "0 to 1.5 eV": 2.94}, "shares_at_the_fermi_level_percent": {"Ce 4f": 57, "Ce 5d": 22, "Rh 4d": 7, "the rest": 14}, "states_at_the_fermi_level_per_eV_per_atom_of_its_element": {"Ce 5d": 0.59, "Ce 4f": 1.57, "Rh 4d": 0.18, "Zn 3d": 0.007}}, "ground_state": {"method": "r²SCAN", "program": "our DFT code", "energy_above_hull_meV_per_atom": 0, "magnetic_order": "antiferromagnetic", "kind_of_order_is_decided_in_this_method": false}, "notes_on_the_results": {"notes": ["Within 1.5 eV of the Fermi level the density of states, per eV and atom and averaged over about 0.1 eV, is highest (6.07) at +0.60 eV. It stays above half of that from +0.38 to +0.78 eV. Within 1.5 eV of the Fermi level it is lowest (0.37) at −1.15 eV.", "The remaining notes are on the crystal's structure and ground state.", "The magnetic order is undecided, since the lowest states are too close to rank with confidence."]}, "run_times": {"this_property": ["Our DFT code, r²SCAN single point with density of states, with its SCF unconverged (48 atoms, 75 k-points, 400-point k-mesh for the density of states, spin-polarised): 54 min on 16 vCPUs (AMD EPYC).", "Our DFT code, r²SCAN single point with density of states (48 atoms, 75 k-points, 400-point k-mesh for the density of states, spin-polarised): 2.0 h on 32 vCPUs (Intel Xeon).", "Together these used 79 vCPU-hours."]}}